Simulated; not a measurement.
{"property": "adsorption energy", "adsorbate": "MeOH", "adsorbate_name": "methanol", "adsorbate_formula": "CH4O", "surface": "dried amorphous SiO₂, with strained, exposed Si and 1.4 free OH per nm²", "series": ["Adsorption of water and the alcohols, ROH, on dried amorphous SiO₂, with strained, exposed Si and 1.4 free OH per nm², changing the group R", "Adsorption of MeOH on amorphous SiO₂, changing how the surface is ended"], "definition": "The energy of the slab with one adsorbate, less those of the relaxed clean slab and the free adsorbate, so that a negative one means binding. It has no zero-point, thermal or spin–orbit term.", "method": "Plane-wave PAW DFT, with a dipole correction and Gaussian smearing of 0.01 eV, extrapolated to none. r²SCAN+rVV10 relaxed the slabs at a cutoff of 570 eV with the Γ point. rev-vdW-DF2, RPBE-D3, HSE06-D3 and ωB97M-V are self-consistent single points on those structures, at 510 eV (570 for ωB97M-V). D3 is the dftd3 library's, with zero damping for RPBE and Becke–Johnson damping for HSE06. The free adsorbate is in a box, at Γ. The DFT code's cutoffs are the middle of a smooth edge, and its single points have its search for lower electronic states. The slab's runs have no spin, and that with the adsorbate was tested for a magnetic state.", "slab": "The slab was cut from a glass that the learned potential PET-MAD-S 1.6 quenched from the melt, and that r²SCAN+rVV10 relaxed to zero stress. Its lower part is held, and the cut bonds there are capped with H or OH. That potential chose which silanols to condense, and annealed the top, and r²SCAN+rVV10 then chose among several forms. Its cell has 58 O, 29 Si and 8 H, and one adsorbate on one side, which is 0.69 per nm².", "search": "The learned potential PET-MAD with D3 proposed poses from 80 starts and 48 further moves. DFT took a few steps in 10 trials, and went on to relax 5. The search was for the whole molecule, and didn't look for its reactions, whose products may lie much lower. Starts were put in contact, so a barrier may lie between the gas and a structure here.", "known_errors": "Against 14 measured energies of small molecules on hydroxylated silica, r²SCAN+rVV10 failed our check. It missed them by 0.51 eV on average (95% of their mean), mostly binding too strongly, and changes between like cases by 0.30 eV (326%). The other methods' errors in the energies were 83% in rev-vdW-DF2, 78% in RPBE-D3, 101% in HSE06-D3 and 93% in ωB97M-V. All but one of those cases set a powder against the best site of a small patch of glass, which has deep hollows and strained Si. They leave out additions across a Si–O bond, by a rule made after the first results. On quartz, the one crystal, r²SCAN+rVV10's error was 5%. In 76 adsorptions of molecules on silicon and, less often, its oxide and nitride, mostly weak ones, the mean differences from our values corrected to CCSD(T) were 8% (0.05 eV) for r²SCAN+rVV10, 10% for rev-vdW-DF2, 12% for ωB97M-V, 15% for RPBE-D3 and 17% for HSE06-D3. In 70 random cases, two searches that were at least as thorough as this one differed by over 0.05 eV in five (by up to 1.2 eV, or about 50%), and in a sixth only one of them found a minimum with the molecule whole. So a lower structure is missed in a few per cent or more. In 25 cases, 1.3 to 2 times the area moved the energy by 0.02 eV on average (1%), and 0.19 at most. In 27 cases on nine crystalline faces, a slab half as thick again moved it by 0.01 eV on average (1%) and 0.08 at most, but on rutile TiO₂(110) the thickness moved it by up to 0.3 eV (12%). ", "notes": ["This is one patch of 1.5 nm² of one glass, whose sites differ from each other and from other patches'. It has strained small rings, and hollows about 5 Å deep. Its two silanols are a vicinal pair, with no hydrogen bond. One top Si is strongly flattened, and may be unusually reactive.", "The energies here count from a higher, metastable form."], "in_r²SCAN+rVV10": {"geometry": {"about": "A bond here is a distance within 0.4 Å of the sum of two covalent radii, or 0.3 Å with H.", "binding": "Its O is bonded to 1 Si of the surface.", "bonds_to_the_surface": {"adsorbate O (which had bonds to 1 C and 1 H) to surface Si (which had bonds to 4 O)": {"ang": [1.84], "bond_index_ICOBI": [0.44]}}, "height_of_its_lowest_O_over_the_outermost_O_ang": 0.29, "its_most_changed_bonds_free_and_adsorbed_ang": {"C–O": [[1.42, 1.459]], "O–H": [[0.96, 0.972]], "C–H": [[1.095, 1.086], [1.095, 1.089], [1.088, 1.084]]}, "angles_free_and_adsorbed_deg": {"at its bonded O": [[108.1], [112.4]]}, "largest_move_in_the_slab_but_for_H_ang": {"O": 0.35}, "shortest_distance_to_its_periodic_images_ang": 9.79}, "parts_of_the_energy_eV": {"straining_the_slab": 0.8, "straining_the_adsorbate": 0.08, "joining_the_two_in_those_shapes": -2.2}, "rVV10's_term_within_the_whole_eV": -0.17, "bader_charges_e": {"net_on_the_adsorbate's_atoms": 0.03, "at_its_closest_bonds_before_and_after": {"adsorbate O (which had bonds to 1 C and 1 H)": [-1.11, -1.26], "surface Si (which had bonds to 4 O)": [3.31, 3.34]}}, "dipole_of_the_free_adsorbate_debye": 1.6, "shift_of_the_vacuum_level_on_adsorption_eV": -0.83, "vibrations": {"about": "Harmonic and unscaled. The slab is fixed but for atoms bonded to the adsorbate (unless 6.5 or more times as heavy as their partner), so some modes are partly the slab's. The zero-point change is with all of it fixed. The adsorbed list has only modes with over 12% of their kinetic energy on the adsorbate. Modes against the surface are rough, and those under 100 cm⁻¹ aren't listed.", "free_per_cm": [3829, 3113, 3035, 2982, 1507, 1494, 1472, 1373, 1172, 1082, 1041, 301], "adsorbed_per_cm": [3664, 3191, 3156, 3059, 1501, 1480, 1460, 1339, 1183, 1125, 981, 723, 541, 521, 365, 285, 190, 178, 122], "change_of_zero_point_energy_on_adsorption_eV": 0.1}, "other_relaxed_structures": [{"binding": "Its O is bonded to 1 Si of the surface.", "closest_bonds": ["adsorbate O (which had bonds to 1 C and 1 H) to surface Si (which had bonds to 4 O), 1.84 Å"], "energy_from_the_same_zero_eV": -1.29}, {"binding": "No atom of it is within bonding distance of the surface. It donates 1 hydrogen bond and accepts 1 hydrogen bond. Within the slab 1 Si–O bond formed.", "energy_from_the_same_zero_eV": -0.85}], "structure": {"about": "In Å, from the slab's nearest atom, with z along the outward normal.", "cell_ang": [[12.048, 0.0, 0.0], [-0.184, 12.041, 0.0], [0.0, 0.0, 27.0]], "adsorbate": ["C 2.20 -0.38 1.88", "O 0.81 0.01 1.65", "H 2.84 0.10 1.14", "H 2.46 -0.06 2.89", "H 2.24 -1.46 1.79", "H 0.62 0.90 1.99"], "nearest_atoms_of_the_slab": ["Si 0.00 0.00 0.00", "O -0.72 1.46 0.61", "O 0.96 -1.37 -0.42", "O 0.98 1.00 -0.94", "O -1.51 -0.82 0.14", "O 3.16 -0.65 -1.88", "O 3.08 -3.02 -0.88", "Si 2.12 -1.84 -1.46", "O 2.89 -4.73 1.00", "Si -2.05 2.27 0.25", "Si 4.03 -3.97 0.04", "O 5.28 -2.97 0.52", "O 5.66 -0.89 -1.08", "Si 4.68 -0.20 -2.19"]}}, "orbital_levels_from_the_vacuum_eV": {"about": "A thin slab's edges differ from a thick crystal's, and may be those of either face. An empty level within 1.2 eV of the vacuum is left out.", "r²SCAN+rVV10": {"clean_slab_over_the_whole_zone": {"highest_filled": -8.0, "lowest_empty": -2.19}, "free_adsorbate": {"highest_filled": -6.6}, "with_the_adsorbate_on_the_mesh": {"highest_filled": -6.87, "lowest_empty": -1.38, "shares_of_those_on_the_adsorbate": [0.0, 0.09]}}, "HSE06": {"clean_slab_over_the_whole_zone": {"highest_filled": -8.93, "lowest_empty": -2.01}, "free_adsorbate": {"highest_filled": -7.58}, "with_the_adsorbate_on_the_mesh": {"highest_filled": -7.77, "lowest_empty": -1.25, "shares_of_those_on_the_adsorbate": [0.0, 0.16]}}}, "runs_below": "They are those on the slab with its adsorbate, and any that ran out of memory. The references' had like inputs, and are left out with their warnings. The first steps were stopped after six on purpose, which the DFT code can call a failure.", "run_times": ["search for poses with the learned potential PET-MAD-S 1.6.0 and D3 (101 atoms): 1,453 s on 16 vCPUs (AMD EPYC).", "r²SCAN+rVV10 first steps from several poses in the DFT code, 3 runs (101 atoms): 141 to 248 s each on 8 vCPUs (AMD EPYC).", "r²SCAN+rVV10 relaxation, 5 runs (101 atoms): 106 to 167 s each on 8 vCPUs (AMD EPYC).", "r²SCAN+rVV10 forces at displaced structures, for vibrations, in the DFT code (101 atoms): 1,149 s on 8 vCPUs (AMD EPYC).", "r²SCAN+rVV10 single point, 3 runs (101 atoms): 80 to 187 s each on 8 vCPUs (AMD EPYC).", "rev-vdW-DF2 and RPBE single points (101 atoms): 38 s on 8 vCPUs (AMD EPYC).", "HSE06 single point (101 atoms): 13 s on one H200.", "ωB97M-V single point (101 atoms): 17 s on one H200."]}